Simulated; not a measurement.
{"formula": "La3AuO", "space_group": "Pnma", "property": "Mössbauer parameters", "of": {"nucleus": "197Au"}, "method": {"name": "r²SCAN+rVV10", "program": "dft", "known_error": "Those of linear gold(I) were 11 to 38% too small, and those of square-planar gold(III) up to 1.9 mm/s off, most of all where the measured one is near zero."}, "notes": ["Spin–orbit coupling is left out, which can move the gradients at and beside Au. In our tests it moved some heavy elements' by next to nothing, and Bi's in Bi₂Se₃ by over half.", "The line was fitted to shifts from −1.47 to +2.45 mm/s, so one outside that range may be further off."], "structure": {"cell": {"a": 7.322, "b": 10.152, "c": 6.755}, "sites": [["La", "4c", 0.0175, 0.25, 0.1124], ["La", "8d", 0.2025, 0.0496, 0.6943], ["Au", "4c", 0.4182, 0.25, 0.9459], ["O", "4a", 0, 0, 0]], "relaxed_in": "r²SCAN+rVV10", "starting_structure": "a calculated one from the Alexandria database"}, "values": {"sites": {"Au": {"isomer_shift_mm_per_s": null, "quadrupole_splitting_mm_per_s": 2.13, "Vzz_1e21_V_per_m2": 18.9, "asymmetry": 0.63, "Vzz_axis": "at 61° to its shortest bond (to La)"}}}, "ground_state": {"method": "r²SCAN+rVV10", "program": "dft", "energy_above_hull_meV_per_atom": 16, "magnetic_order": "none"}, "notes_on_the_results": {"notes": ["The parameters are for atoms at rest. Velocities are for the γ ray of 77.3 keV. The splitting has the sign of eQVzz, for the ground level's tabulated quadrupole moment Q of +547 mb (Stone, IAEA, INDC(NDS)-0833, 2021).", "At Au the isomer shift comes out as +7.24 mm/s.", "By Löwdin's projections in the DFT code, Au's d orbitals hold 9.48 electrons, and dxy + dx²−y² − (dxz + dyz)/2 − dz² is −0.01, with z along the axis of Vzz. These counts move charge from anions to cations, so they compare only between sites with like neighbours, and to about 0.03 electron. A positive imbalance makes Vzz more positive, but uneven p orbitals, which aren't counted, often outweigh it.", "The isomer shift is against a source in Pt, from the density at the nucleus by a straight line that is fitted to the measured shifts of 12 sites. It misses those by nearly a fifth of their range, so the shift isn't given as a value."]}, "run_times": {"this_property": ["r²SCAN+rVV10 single point with electric field gradients (20 atoms, 392 k-points): 3.9 min on 4 vCPUs (Intel Xeon).", "r²SCAN+rVV10 single point with electric field gradients on a coarser k-mesh as a check (20 atoms, 200 k-points): 46 s on 4 vCPUs (AMD EPYC).", "r²SCAN+rVV10 single point (20 atoms, 200 k-points): 35 s on 16 vCPUs (AMD EPYC).", "Together these used 28 vCPU-minutes."]}}